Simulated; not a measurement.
{"formula": "NaPN2", "space_group": "I-42d", "property": "elastic stiffness", "method": {"name": "r²SCAN, from the stresses under strains of about 1% with the atoms relaxed, at 0 K", "program": "dft", "known_error": "In our tests of r²SCAN on semiconductors and insulators without moments, the bulk modulus was typically 6% from the measured one (167 crystals), and the shear modulus 4%, mostly too high (57)."}, "notes": ["The constants are the independent ones, in Voigt's notation, with x along a and y in the plane of a and b.", "The first three moduli are a polycrystal's, as Hill's means of Reuss's and Voigt's bounds, and they give the sound speeds and the Debye temperature. The hydrostatic bulk modulus is a single crystal's, in the limit of zero pressure. The minimum conductivity is Cahill's estimate of what vibrations alone would carry in the same solid fully disordered, at high temperature, and isn't the crystal's.", "An elastically stable crystal can still have unstable vibrations.", "The remaining notes are on the crystal's structure and ground state.", "The measured crystal that matches it was made under high pressure, and may be only metastable at normal pressure.", "The gap in r²SCAN is typically 20 to 30% too narrow, by our tests."], "structure": {"cell": {"a": 4.959, "c": 6.983}, "sites": [["Na", "4a", 0, 0, 0], ["P", "4b", 0, 0, 0.5], ["N", "8d", 0.3741, 0.25, 0.125]], "relaxed_in": "r²SCAN", "starting_structure": "a measured one from the Crystallography Open Database"}, "values": {"bulk_modulus_GPa": 143, "shear_modulus_GPa": 92.7, "young_modulus_GPa": 229, "poisson_ratio": 0.23, "elastically_stable": true, "elastic_constants_GPa": {"C11": 311, "C12": 42.2, "C13": 105, "C33": 175, "C44": 125, "C66": 71.7}, "density_g_per_cm3": 3.17, "hydrostatic_bulk_modulus_GPa": 141, "bulk_modulus_bounds_GPa": [141, 145], "shear_modulus_bounds_GPa": [84.5, 101], "universal_anisotropy_index": 0.99, "bulk_over_shear_modulus": 1.54, "young_moduli_along_x_y_z_GPa": [247, 247, 113], "linear_compressibilities_along_x_y_z_per_TPa": [1.76, 1.76, 3.59], "longitudinal_sound_speed_km_per_s": 9.16, "transverse_sound_speed_km_per_s": 5.41, "mean_sound_speed_km_per_s": 5.99, "debye_temperature_K": 808, "minimum_lattice_thermal_conductivity_W_per_m_K": 2.3}, "ground_state": {"method": "r²SCAN", "program": "dft", "energy_above_hull_meV_per_atom": 0, "magnetic_order": "none"}, "run_times": {"this_property": ["r²SCAN relaxation in a fixed cell for the elastic constants, 4 runs (8 atoms, 192 k-points): from 8 s (1 step) to 22 s (5 steps) on 4 vCPUs (AMD EPYC), summing to 69 s.", "r²SCAN relaxation in a fixed cell for the elastic constants (8 atoms, 192 k-points, 5 steps): 12 s on 16 vCPUs (AMD EPYC).", "Together these used 7.8 vCPU-minutes."]}}